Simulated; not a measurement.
{"formula": "La2InAlO6", "space_group": "P2_1/c", "property": "band gap under pressure", "method": {"name": "r²SCAN, from cells of slightly less and more volume with the shape and atoms relaxed, at 0 K", "program": "dft", "known_error": "In our tests of r²SCAN on nine mostly stiff crystals without moments, the gap's dE/d ln V was on average 1.0 eV from the measured one and its dE/dP 7 meV per GPa, though a soft crystal's error per GPa can be many times that."}, "notes": ["The remaining notes are on the crystal's structure and ground state.", "The gap in r²SCAN is typically 20 to 30% too narrow, by our tests."], "structure": {"cell": {"a": 5.592, "b": 5.634, "c": 9.676, "beta": 124.88}, "sites": [["La", "4e", 0.2594, 0.0341, 0.7505], ["In", "2a", 0, 0, 0], ["Al", "2d", 0.5, 0, 0.5], ["O", "4e", 0.1815, 0.0205, 0.2649], ["O", "4e", 0.2727, 0.7001, 0.0436], ["O", "4e", 0.3483, 0.2266, 0.0463]], "relaxed_in": "r²SCAN", "starting_structure": "a calculated one from the Alexandria database"}, "values": {"gap_slope_with_pressure_meV_per_GPa": 54.4, "gap_slope_with_log_volume_eV": -9.36, "least_direct_gap_slope_with_log_volume_eV": -10.1, "hydrostatic_bulk_modulus_GPa": 172}, "ground_state": {"method": "r²SCAN", "program": "dft", "energy_above_hull_meV_per_atom": 37, "band_gap_eV": 4.77, "magnetic_order": "none"}, "notes_on_the_results": {"notes": ["With 2% less and more volume (steps of 0.02 in ln V), and the shape and atoms relaxed, the pressure changes by +3.60 and −3.29 GPa, which is a bulk modulus of 172 GPa. Each 1% of volume changes a by 0.24%, b by 0.41% and c by 0.31%, and the angles too.", "The r²SCAN gap changes by +182 meV when squeezed and by −193 meV when stretched, so dE/d ln V is −9.36 eV and dE/dP is 54.4 meV per GPa.", "The least direct gap changes by +196 meV when squeezed and by −207 meV when stretched, so its dE/d ln V is −10.09 eV and its dE/dP is 58.6 meV per GPa."]}, "run_times": {"this_property": ["r²SCAN relaxation in a fixed cell, 7 runs (20 atoms, 150 k-points): from 12 s (1 step) to 23 s (4 steps) on 16 vCPUs (AMD EPYC), summing to 2.0 min.", "r²SCAN single point with band energies, 3 runs (20 atoms, 36 k-points): from 9 s (bands at 47 k-points) to 10 s (bands at 59 k-points) on 16 vCPUs (AMD EPYC), summing to 28 s.", "Together these used 40 vCPU-minutes."]}}